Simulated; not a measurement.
{"formula": "LaOCl", "space_group": "P4/nmm", "property": "the gap and the moments in HISS, a hybrid with two range separations", "method": {"name": "a middle-range hybrid, starting from the crystal as relaxed in r²SCAN", "program": "dft", "run_in": "HISS", "in_general": "HISS has exact exchange only at middle range (Lucero et al., 2012). Spin–orbit coupling and zero-point motion are left out. Allowing for those, in our tests it usually beat HSE06 in main-group semiconductors above 1.5 eV (tetrahedral ones mostly within 0.3), copper and silver halides, and wide-gap ionic crystals, though there it stays too narrow. Narrower gaps were too wide, and transition-metal oxides' by up to 3 eV. The DFT code gives the levels and the moments, and our own scripts find the band edges among them.", "caveats": ["The authors of HISS fitted its three parameters partly to the band gaps of a small set of solids, and this crystal may have been among them."]}, "notes": ["The DFT code calculated the crystal as relaxed in r²SCAN, with no atom moved, in HISS, which has exact exchange only at middle range, on PBE: at most 36%, where two electrons are 0.8 Å apart, and none where they meet or are far apart."], "structure": {"origin_choice": 2, "cell": {"a": 4.119, "c": 6.947}, "sites": [["La", "2c", 0.25, 0.25, 0.1744], ["O", "2a", 0.75, 0.25, 0], ["Cl", "2c", 0.25, 0.25, 0.6317]], "relaxed_in": "r²SCAN", "starting_structure": "a measured one from the Crystallography Open Database"}, "values": {"band_gap_by_HISS_in_eV": 6.39, "excess_of_the_least_direct_gap_over_the_band_gap_by_HISS_in_eV": 0}, "notes_on_the_results": {"notes": ["Band gap (HISS): 6.39 eV, direct, at Γ. r²SCAN's own gap is 4.56 eV, and direct."]}, "run_times": {"this_calculation": ["HISS single point with band energies (6 atoms, 75 k-points, bands at 7 k-points): 32 s on 16 vCPUs (AMD EPYC)."]}}